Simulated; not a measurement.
{"formula": "Ba2Pt3ZnSn4", "space_group": "P-4m2", "property": "Mössbauer parameters", "of": {"nucleus": "119Sn"}, "method": {"name": "r²SCAN", "program": "dft", "known_error": "In our tests its isomer shifts missed 27 measured ones by 0.12 mm/s on average, and its splittings were typically a quarter off, and too large for tin(II)."}, "notes": ["The parameters are for atoms at rest. Velocities are for the γ ray of 23.87 keV. The splitting has the sign of eQVzz, for the excited level's tabulated quadrupole moment Q of −132 mb (Stone, IAEA, INDC(NDS)-0833, 2021). A site's number counts its element's sites in the structure's order.", "The isomer shift is against CaSnO₃ or SnO₂, from the density at the nucleus by a straight line that is fitted to the measured shifts of 27 sites. How well it ranks similar crystals hasn't been tested.", "Spin–orbit coupling is left out, which can move the gradients at and beside Pt and Sn. In our tests it moved some heavy elements' by next to nothing, and Bi's in Bi₂Se₃ by over half."], "values": {"sites": {"Sn1": {"isomer_shift_mm_per_s": 1.79, "quadrupole_splitting_mm_per_s": 0.77, "Vzz_1e21_V_per_m2": -9.25, "asymmetry": 0, "Vzz_axis": "along c"}, "Sn2": {"isomer_shift_mm_per_s": 1.81, "quadrupole_splitting_mm_per_s": 0.67, "Vzz_1e21_V_per_m2": -8.05, "asymmetry": 0, "Vzz_axis": "along c"}, "Sn3": {"isomer_shift_mm_per_s": 1.88, "quadrupole_splitting_mm_per_s": 0.1, "Vzz_1e21_V_per_m2": -1.25, "asymmetry": 0.19, "Vzz_axis": "at right angles to c"}}, "mean_isomer_shift_mm_per_s": 1.84}, "structure": {"cell": {"a": 4.747, "c": 10.837}, "sites": [["Ba", "2g", 0, 0.5, 0.2451], ["Pt", "1a", 0, 0, 0], ["Pt", "2g", 0, 0.5, 0.6217], ["Zn", "1b", 0.5, 0.5, 0], ["Sn", "1c", 0.5, 0.5, 0.5], ["Sn", "1d", 0, 0, 0.5], ["Sn", "2g", 0, 0.5, 0.872]], "relaxed_in": "r²SCAN", "starting_structure": "a calculated one from the Alexandria database"}, "ground_state": {"method": "r²SCAN", "program": "dft", "energy_above_hull_meV_per_atom": 16, "magnetic_order": "none"}, "notes_on_the_results": {"notes": ["At Sn3, a coarser mesh of k-points changes the quadrupole splitting by 0.01 mm/s.", "By Löwdin's projections, Sn1's valence shell holds 1.39 s and 2.64 p electrons, of which the p orbital along the axis of Vzz holds 0.98 electrons, and the two across it 0.83 each on average; Sn2's valence shell holds 1.40 s and 2.65 p electrons, of which the p orbital along the axis of Vzz holds 0.97 electrons, and the two across it 0.84 each on average; Sn3's valence shell holds 1.47 s and 3.01 p electrons, of which the p orbital along the axis of Vzz holds 1.09 electrons, and the two across it 0.96 each on average. These counts move charge from anions to cations, so they compare only between sites with like neighbours, and to about 0.03 electron. In our tests an imbalance of under 0.2 electron followed the gradient poorly. In a few test crystals an s electron was worth about +3.6 mm/s of shift, and a p electron −0.4."]}, "run_times": {"this_property": ["r²SCAN single point with electric field gradients, 2 runs (10 atoms): 17 s (768 k-points) and 33 s (1,620 k-points) on 16 vCPUs (AMD EPYC).", "r²SCAN single point (10 atoms, 384 k-points): 52 s on 4 vCPUs (AMD EPYC).", "Together these used 17 vCPU-minutes."]}}